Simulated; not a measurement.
{"material": "amorphous Sc₀.₆Tb₀.₄O₁.₅ on Si", "family": "amorphous insulators on silicon, germanium and other cubic channels", "design": {"channel": "Si", "host": "Sc", "guest": "Tb", "share": 0.4, "nitrogen": 0}, "what": "one cell of amorphous Sc₀.₆Tb₀.₄O₁.₅", "formula": "Sc24Tb16O60", "method": "Quenched from the melt with the learned potential PET-MAD, which also gave the vibrations, and relaxed with its cell in r²SCAN (our DFT code). The gap with vibrations is from one snapshot, so its difference from the gap at rest is noisy. A gap is at Γ. It passes over one filled level for every 20 anions, and up to as many empty ones that are spread over fewer than ten atoms. The optical permittivity is from r²SCAN in VASP.", "check_against_measurements": {"summary": "This method failed its check, against internal photoemission from one group on 12 channels and photoemission from seven groups on silicon. Between channels, a change in the insulator's conduction edge over the channel's valence edge was 0.68 eV off (root mean square), where 0.5 was allowed and predicting no change gives 0.70. A change of insulator was 0.69 eV off for electrons, against 0.64, and 0.87 for holes, against 0.92. Without silica, both were about twice as far off as predicting no change. Against internal photoemission, the conduction edges of insulators other than silica lay 0.5 eV too low on silicon, on average, and 0.5 eV too high on germanium. Barriers for holes were 0.7 eV too high on average, and Al₂O₃'s and HfO₂'s on silicon 0.9 to 2.3 eV too high. Nine of the alloy channels weren't compared, SiGe among them. The channel's gap, which the barrier for electrons subtracts, is unchecked, as are the density, the permittivity and the bonds.", "properties": {}}, "known_limit": "Where our DFT code holds a lanthanide's 4f shell in the core, it uses pslibrary's PAW files with an added f projector. That projector was set by agreement with VASP, so a repeat in VASP isn't wholly independent.", "caveats": ["The learned potential treated Tb as Y. DFT has Tb with its 4f shell in the core, so the edges leave out any 4f levels.", "By our own rule, a cell is partly crystallised if its cations' strongest Bragg peak is over half a perfect crystal's. Glassy ones have 0.15 to 0.4 of it, and some lie between.", "The hybrid's gaps of these glasses can miss those of real films by about 2 eV either way. Silica's is 9.9 eV against a measured 8.9 (Afanas'ev and Stesmans, 2000)."], "quench_ps": 14.1, "partly_crystallised": false, "density_g_cm3": 5.591, "optical_permittivity_zz": 4.084, "gap_ev": {"r2scan": 4.192, "hse06": 5.243, "dielectric_dependent_pbe0": 5.943, "dielectric_dependent_pbe0_with_vibrations": 5.512}, "cations": {"Sc": {"anions_around": 5.75, "median_bond_angstrom": 2.122}, "Tb": {"anions_around": 6.5, "median_bond_angstrom": 2.322}}, "largest_force_left_ev_angstrom": 0.023, "structure_from_learned_potential": {"lattice_angstrom": [[11.102, 0.0, 0.0], [0.0, 11.102, 0.0], [0.0, 0.0, 11.102]], "sites_fractional": [["Sc", 0.6937, 0.0257, 0.4709], ["O", 0.1014, 0.9397, 0.834], ["O", 0.22, 0.4136, 0.7979], ["Tb", 0.646, 0.4279, 0.1097], ["Sc", 0.3398, 0.6265, 0.1086], ["Sc", 0.0097, 0.032, 0.6967], ["Tb", 0.696, 0.129, 0.1818], ["Sc", 0.0115, 0.6914, 0.1979], ["O", 0.3406, 0.9505, 0.9834], ["O", 0.8556, 0.0486, 0.0692], ["O", 0.8927, 0.7937, 0.8303], ["Sc", 0.7578, 0.8313, 0.2172], ["O", 0.2917, 0.2938, 0.2612], ["Tb", 0.5886, 0.3836, 0.5297], ["O", 0.0756, 0.5706, 0.3128], ["Tb", 0.0982, 0.3987, 0.1919], ["Sc", 0.4432, 0.1337, 0.6378], ["O", 0.1746, 0.7232, 0.0609], ["Sc", 0.4938, 0.6, 0.3375], ["Tb", 0.2341, 0.9007, 0.1621], ["O", 0.15, 0.6334, 0.5434], ["O", 0.9759, 0.547, 0.0767], ["Tb", 0.1174, 0.5323, 0.9242], ["O", 0.3344, 0.0081, 0.3019], ["Tb", 0.2593, 0.8095, 0.8612], ["Sc", 0.8629, 0.4478, 0.6889], ["O", 0.3078, 0.1858, 0.7462], ["O", 0.6247, 0.811, 0.8966], ["Tb", 0.2983, 0.5549, 0.6665], ["Sc", 0.5331, 0.6647, 0.8138], ["Sc", 0.0463, 0.4813, 0.479], ["O", 0.6177, 0.7312, 0.6598], ["Tb", 0.8403, 0.6455, 0.9491], ["O", 0.6093, 0.9333, 0.1477], ["Sc", 0.9825, 0.1076, 0.1897], ["Sc", 0.7332, 0.1652, 0.6903], ["O", 0.8604, 0.057, 0.5817], ["Sc", 0.1439, 0.2797, 0.6801], ["O", 0.3845, 0.7394, 0.7183], ["O", 0.8463, 0.8139, 0.572], ["Sc", 0.9453, 0.9251, 0.9594], ["O", 0.5733, 0.0681, 0.3448], ["O", 0.4822, 0.5201, 0.1658], ["O", 0.7897, 0.3066, 0.7945], ["O", 0.0886, 0.997, 0.0715], ["Tb", 0.9351, 0.2041, 0.455], ["Sc", 0.3116, 0.3944, 0.4153], ["O", 0.8502, 0.1998, 0.2761], ["O", 0.8793, 0.7397, 0.3276], ["O", 0.6455, 0.5104, 0.3901], ["O", 0.3093, 0.556, 0.3041], ["O", 0.945, 0.5438, 0.8153], ["Tb", 0.193, 0.1088, 0.9334], ["O", 0.2062, 0.4043, 0.5542], ["O", 0.6122, 0.0283, 0.6571], ["Sc", 0.2205, 0.6847, 0.39], ["Sc", 0.47, 0.829, 0.582], ["O", 0.8845, 0.789, 0.0841], ["O", 0.3938, 0.7586, 0.4289], ["O", 0.905, 0.574, 0.5572], ["O", 0.9784, 0.3441, 0.6021], ["O", 0.5143, 0.3646, 0.9692], ["O", 0.8013, 0.9647, 0.3323], ["O", 0.4026, 0.7893, 0.1796], ["O", 0.2466, 0.4724, 0.0664], ["O", 0.1102, 0.1337, 0.5765], ["Sc", 0.6263, 0.403, 0.824], ["O", 0.3671, 0.9806, 0.5811], ["Sc", 0.427, 0.1674, 0.3144], ["Sc", 0.5041, 0.8845, 0.3108], ["O", 0.0515, 0.339, 0.3662], ["Sc", 0.4992, 0.856, 0.0238], ["O", 0.6247, 0.7296, 0.2871], ["Sc", 0.9449, 0.887, 0.425], ["O", 0.1234, 0.8176, 0.311], ["O", 0.4122, 0.7007, 0.9556], ["O", 0.7189, 0.2273, 0.5213], ["Tb", 0.2023, 0.9979, 0.4671], ["O", 0.4279, 0.5039, 0.5003], ["O", 0.0531, 0.186, 0.8124], ["Tb", 0.7368, 0.6746, 0.4821], ["O", 0.5339, 0.2639, 0.1999], ["O", 0.6892, 0.4839, 0.664], ["O", 0.6769, 0.5439, 0.9394], ["O", 0.8489, 0.0416, 0.8208], ["Tb", 0.7343, 0.8769, 0.7357], ["O", 0.4232, 0.2456, 0.481], ["O", 0.6064, 0.8688, 0.4672], ["Sc", 0.3797, 0.3266, 0.8429], ["O", 0.5507, 0.2634, 0.7218], ["O", 0.0399, 0.2439, 0.0772], ["Sc", 0.3873, 0.3499, 0.1114], ["O", 0.1609, 0.661, 0.7893], ["O", 0.3149, 0.2422, 0.9905], ["O", 0.0378, 0.0457, 0.3553], ["Tb", 0.8878, 0.2116, 0.9411], ["O", 0.7431, 0.2765, 0.0506], ["O", 0.0729, 0.8895, 0.5711], ["Tb", 0.0052, 0.7177, 0.6673], ["O", 0.4615, 0.4945, 0.7736]]}, "structure_after_r2scan": {"lattice_angstrom": [[11.01, 0.28, 0.123], [0.28, 11.214, 0.012], [0.123, 0.012, 11.029]], "sites_fractional": [["Sc", 0.699, 0.9955, 0.4748], ["O", 0.1005, 0.9368, 0.8257], ["O", 0.227, 0.4096, 0.7844], ["Tb", 0.6843, 0.3982, 0.2132], ["Sc", 0.3478, 0.613, 0.1019], ["Sc", 0.0049, 0.0362, 0.6923], ["Tb", 0.6877, 0.1088, 0.1802], ["Sc", 0.0198, 0.6872, 0.1823], ["O", 0.3465, 0.9387, 0.9743], ["O", 0.8564, 0.0436, 0.0693], ["O", 0.8891, 0.7945, 0.8239], ["Sc", 0.7607, 0.8241, 0.2048], ["O", 0.2901, 0.2989, 0.2594], ["Tb", 0.5629, 0.402, 0.5648], ["O", 0.0836, 0.5739, 0.3103], ["Tb", 0.1013, 0.3996, 0.188], ["Sc", 0.4464, 0.1317, 0.6256], ["O", 0.1812, 0.7242, 0.0602], ["Sc", 0.4952, 0.6056, 0.3278], ["Tb", 0.2353, 0.9006, 0.156], ["O", 0.1364, 0.6368, 0.5371], ["O", 0.9916, 0.5461, 0.0773], ["Tb", 0.1182, 0.5238, 0.9161], ["O", 0.3355, 0.0098, 0.2924], ["Tb", 0.2563, 0.7986, 0.8608], ["Sc", 0.847, 0.4465, 0.6966], ["O", 0.3099, 0.1813, 0.7379], ["O", 0.637, 0.7788, 0.8984], ["Tb", 0.2864, 0.5566, 0.6556], ["Sc", 0.5388, 0.641, 0.7939], ["Sc", 0.0361, 0.488, 0.477], ["O", 0.6151, 0.7273, 0.649], ["Tb", 0.8209, 0.6349, 0.9442], ["O", 0.6045, 0.9252, 0.1415], ["Sc", 0.9748, 0.1118, 0.1897], ["Sc", 0.7262, 0.1799, 0.6931], ["O", 0.8446, 0.0787, 0.5751], ["Sc", 0.1463, 0.2806, 0.6716], ["O", 0.3768, 0.7333, 0.7088], ["O", 0.8281, 0.8386, 0.5548], ["Sc", 0.9489, 0.92, 0.9522], ["O", 0.5712, 0.0616, 0.3575], ["O", 0.4989, 0.4949, 0.184], ["O", 0.7916, 0.3041, 0.8075], ["O", 0.0917, 0.0054, 0.0642], ["Tb", 0.9214, 0.2243, 0.4608], ["Sc", 0.32, 0.4091, 0.3992], ["O", 0.8187, 0.2141, 0.2802], ["O", 0.8831, 0.7391, 0.3198], ["O", 0.6472, 0.5061, 0.3979], ["O", 0.3122, 0.5714, 0.287], ["O", 0.9459, 0.5323, 0.8166], ["Tb", 0.2118, 0.1065, 0.9186], ["O", 0.2053, 0.4053, 0.5336], ["O", 0.6146, 0.0302, 0.6489], ["Sc", 0.2142, 0.6879, 0.3849], ["Sc", 0.4577, 0.8234, 0.5744], ["O", 0.8898, 0.785, 0.0726], ["O", 0.378, 0.7729, 0.4203], ["O", 0.8853, 0.5802, 0.5649], ["O", 0.9868, 0.3583, 0.6091], ["O", 0.4955, 0.3978, 0.9542], ["O", 0.8007, 0.9623, 0.3152], ["O", 0.4099, 0.7783, 0.1726], ["O", 0.2558, 0.4681, 0.0609], ["O", 0.1049, 0.1361, 0.5692], ["Sc", 0.6695, 0.3964, 0.9274], ["O", 0.3672, 0.9845, 0.5707], ["Sc", 0.4242, 0.1672, 0.32], ["Sc", 0.4986, 0.8849, 0.3046], ["O", 0.0138, 0.3584, 0.3572], ["Sc", 0.5014, 0.835, 0.0185], ["O", 0.6302, 0.7241, 0.2795], ["Sc", 0.9502, 0.8882, 0.407], ["O", 0.1188, 0.8262, 0.3082], ["O", 0.4191, 0.6849, 0.9456], ["O", 0.7487, 0.3123, 0.5698], ["Tb", 0.1987, 0.9938, 0.461], ["O", 0.4183, 0.5264, 0.4863], ["O", 0.0573, 0.1845, 0.8078], ["Tb", 0.735, 0.6854, 0.464], ["O", 0.5339, 0.2501, 0.2055], ["O", 0.6997, 0.5359, 0.8031], ["O", 0.7285, 0.5054, 0.056], ["O", 0.85, 0.04, 0.8186], ["Tb", 0.7238, 0.8729, 0.74], ["O", 0.4339, 0.2632, 0.4797], ["O", 0.5986, 0.8562, 0.4583], ["Sc", 0.3966, 0.3266, 0.8254], ["O", 0.5471, 0.2536, 0.7166], ["O", 0.0293, 0.249, 0.0846], ["Sc", 0.4018, 0.3433, 0.1016], ["O", 0.1517, 0.6604, 0.7854], ["O", 0.3361, 0.2327, 0.9802], ["O", 0.0299, 0.0539, 0.3512], ["Tb", 0.8934, 0.2016, 0.9419], ["O", 0.7231, 0.2645, 0.0466], ["O", 0.0622, 0.8927, 0.5647], ["Tb", 0.9949, 0.7204, 0.6638], ["O", 0.4633, 0.4862, 0.7254]]}, "run_times": ["r²SCAN and HSE06 on the channel's crystal in our DFT code (8 atoms): 26 s on 16 vCPUs (Intel Xeon).", "melt, quench and vibrations of the glass with PET-MAD, 6 runs (100 atoms): 1,749 to 2,711 s each on 4 vCPUs (AMD EPYC).", "r²SCAN relaxation of the glass in our DFT code, 6 runs (100 atoms): 180 to 730 s each on 16 vCPUs (AMD EPYC, Intel Xeon).", "levels of the glass in our DFT code, once with HSE06 and twice with dielectric-dependent PBE0, 6 runs (100 atoms): 211 to 545 s each on 16 vCPUs (AMD EPYC, Intel Xeon).", "melt and quench of the insulator on the channel with PET-MAD, 10 runs (219 atoms): 532 to 1,207 s each on 16 vCPUs (AMD EPYC, Intel Xeon).", "r²SCAN relaxation of the stack in our DFT code, 10 runs (219 atoms): 108 to 505 s each on 16 vCPUs (AMD EPYC, Intel Xeon)."]}